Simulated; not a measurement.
{"formula": "Ag3(SeO4)F", "space_group": "P-43m", "property": "Raman spectrum", "method": {"name": "harmonic modes at Γ, from force constants, Born charges and Raman tensors by perturbation theory in r²SCAN, with Placzek's formula for a powder's areas at 532 nm and 300 K, off resonance", "program": "The DFT code, with our own scripts for the modes, their symmetries and their areas", "known_error": "In our tests on 40 insulators, half of 110 measured Raman lines were met within 1.4%, and nine in ten within 7%; the line of largest area was the one that is measured strongest in 8 of 10 crystals (whose spectra we took from memory), and no efficiency was set against a measured one."}, "notes": ["Strongest means of largest area. Widths aren't calculated, and a narrow line may stand taller.", "Only a few kinds of bond are examined in naming a mode's motion, so it may also stretch others.", "Stability away from Γ wasn't calculated.", "The remaining notes are on the crystal's structure and ground state.", "r²SCAN puts Cu's and Ag's filled d levels too high, so such a compound's gap is typically 0.8 to 1.5 eV too narrow, and can close."], "caution": "Some of these results are doubtful; see the notes after them.", "values": {"lines_allowed_by_symmetry": 7, "strongest_line_cm-1": 791, "strongest_line_percent_of_area": 65, "strongest_line_efficiency_1e-9_per_cm_per_sr": 2500, "total_efficiency_1e-9_per_cm_per_sr": 3900, "lines": [{"frequency_cm-1": 63, "symmetry": "T2", "area_percent_of_strongest": 2, "kinetic_energy_and_motion": "Ag 91%"}, {"frequency_cm-1": 127, "symmetry": "T2", "area_percent_of_strongest": 1, "kinetic_energy_and_motion": "Ag 38%, Se 31%, O 26%; shifts SeO₄ groups"}, {"frequency_cm-1": 188, "symmetry": "T2", "area_percent_of_strongest": 1, "kinetic_energy_and_motion": "F 88%"}, {"frequency_cm-1": 354, "symmetry": "E", "area_percent_of_strongest": 12, "kinetic_energy_and_motion": "O 100%; bends SeO₄ groups"}, {"frequency_cm-1": 378, "symmetry": "T2", "area_percent_of_strongest": 30, "kinetic_energy_and_motion": "O 77%, Se 23%; bends SeO₄ groups"}, {"frequency_cm-1": 791, "symmetry": "A1", "area_percent_of_strongest": 100, "kinetic_energy_and_motion": "O 100%; stretches Se–O symmetrically"}, {"frequency_cm-1": 813, "symmetry": "T2", "area_percent_of_strongest": 8, "kinetic_energy_and_motion": "O 79%, Se 21%; stretches Se–O antisymmetrically"}], "optical_modes_by_where_symmetry_allows_them": {"Raman": "A1 + E", "Raman and infrared": "5T2", "neither Raman nor infrared": "2T1"}, "mean_electronic_permittivity": 3.99}, "structure": {"cell": {"a": 5.101}, "sites": [["Ag", "3c", 0, 0.5, 0.5], ["Se", "1a", 0, 0, 0], ["O", "4e", 0.1874, 0.1874, 0.1874], ["F", "1b", 0.5, 0.5, 0.5]], "relaxed_in": "r²SCAN", "starting_structure": "a calculated one, made by putting other elements into a structure from the Materials Project or the Crystallography Open Database and relaxing it with the learned potential PET-OMat"}, "ground_state": {"method": "r²SCAN", "program": "dft", "energy_above_hull_meV_per_atom": 18, "magnetic_order": "none"}, "notes_on_the_results": {"notes": ["In the vibration at 791 cm⁻¹, with the largest move of an atom taken as 0.1 Å, the first-order changes of length include +0.10 Å for Se–O (1.66 Å long) and −0.05 Å for Ag–O (2.45 Å long).", "With a least direct gap of only 1.52 eV in r²SCAN, the Raman strengths are rough, and in our test a gap of 1.2 eV gave ZnO the wrong strongest line. They grow fast as a gap narrows, so any error in the gap shows in them, and a laser of 2.33 eV that is near the real gap, or above it, gives other strengths, by resonance.", "Polar modes are given at their transverse frequencies, with only the Raman area that is scattered within about 15 cm⁻¹ of those. Their longitudinal and oblique waves scatter at other frequencies, up to 849 cm⁻¹, and are left out of the lines, the total and the shares."]}, "run_times": {"this_property": ["r²SCAN DFPT Γ-point phonons, permittivity and Born charges with their ground state (9 atoms, 108 k-points, further k-points of its own for the field's response): 62 s on 4 vCPUs (Intel Xeon).", "r²SCAN DFPT Raman tensors and χ⁽²⁾ with their ground state (9 atoms, 5×5×5 k-mesh, further k-points of its own for the field's response): 62 s on 16 vCPUs (AMD EPYC).", "Together these used 21 vCPU-minutes."]}}